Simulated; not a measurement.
{"formula": "EuCd2P2", "space_group": "P-3m1", "property": "Mössbauer parameters", "of": {"nucleus": "151Eu"}, "method": {"name": "r²SCAN", "program": "dft", "known_error": "In our tests its isomer shifts missed 26 measured ones by 1.3 mm/s on average, of a range of 14."}, "notes": ["The parameters are for atoms at rest. Velocities are for the γ ray of 21.54 keV. The coupling is eQVzz, for the ground level's tabulated quadrupole moment Q of +903 mb (Stone, IAEA, INDC(NDS)-0833, 2021).", "The isomer shift is against EuF₃, from the density at the nucleus by a straight line that is fitted to the measured shifts of 26 sites. It spreads the shifts of Eu(II) about half as widely again as they are measured. For Eu(III) it has held only in oxides and a fluoride. Beside Cl and Br, r²SCAN left that ion partly divalent, and its shift 4 mm/s too low. We haven't compared this nucleus's calculated couplings with measured ones.", "Spin–orbit coupling is left out, which can move the gradients at and beside Eu. In our tests it moved some heavy elements' by next to nothing, and Bi's in Bi₂Se₃ by over half.", "The gradients are those of the magnetic state, whose order, uneven filling of the orbitals or slight distortion can give a site a gradient or an asymmetry that the structure's symmetry forbids.", "In a metal, Eu that is really trivalent or of intermediate valence can come out too nearly divalent, with a shift that is several mm/s too low.", "The remaining notes are on the crystal's structure and ground state.", "r²SCAN can make the volume of a compound of divalent Eu 5% too small.", "r²SCAN can choose the wrong magnetic order in a metal."], "caution": "The crystal's structure or ground state is in some doubt; see the notes after the results.", "structure": {"cell": {"a": 4.335, "c": 7.112}, "sites": [["Eu", "1a", 0, 0, 0], ["Cd", "2d", "1/3", "2/3", 0.3618], ["P", "2d", "1/3", "2/3", 0.7532]], "relaxed_in": "r²SCAN", "starting_structure": "a calculated one from the Materials Project"}, "values": {"sites": {"Eu": {"isomer_shift_mm_per_s": -11.3, "quadrupole_coupling_mm_per_s": 2.15, "Vzz_1e21_V_per_m2": 1.71, "asymmetry": 0, "Vzz_axis": "along c"}}}, "ground_state": {"method": "r²SCAN", "program": "dft", "energy_above_hull_meV_per_atom": 0, "magnetic_order": "ferromagnetic", "kind_of_order_is_decided_in_this_method": false}, "notes_on_the_results": {"notes": ["No hyperfine field is given, since in our tests at Eu and Gd its contact part was 3 to 8 times the whole measured field.", "The remaining notes are on the crystal's structure and ground state.", "The magnetic order is undecided, since the lowest states are too close to rank with confidence.", "r²SCAN puts europium's filled 4f states too high, which often closes a gap, and then makes its magnetic order unreliable. In that functional the crystal's electrons nearly fill whole bands, so the real one may well be a semiconductor."]}, "run_times": {"this_property": ["r²SCAN single point with electric field gradients, 2 runs (5 atoms, spin-polarised): 26 s (1,944 k-points) and 49 s (3,600 k-points) on 16 vCPUs (AMD EPYC)."]}}